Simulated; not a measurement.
{"material": "amorphous La₀.₆Be₀.₄O₁.₃ on GaSb", "family": "amorphous insulators on silicon, germanium and other cubic channels", "design": {"channel": "GaSb", "host": "La", "guest": "Be", "share": 0.4, "nitrogen": 0}, "what": "one periodic stack of amorphous La₀.₆Be₀.₄O₁.₃ and GaSb(001), with two interfaces", "formula": "Be28Ga48La42O103Sb40", "method": "A stack is periodic, with two abrupt interfaces on GaSb(001), and has no native oxide, interlayer, hydrogen or fixed charge. Both of the channel's faces end in Ga. The insulator has just enough extra anions to take the electrons of the faces' cut bonds. The insulator was melted and quenched between the faces by the learned potential PET-MAD, with every mass set to 25 u, under restraints that keep the channel whole, its back bonds free of anions, the anions apart and the film unpolarised. Then r²SCAN relaxed it for up to about eight steps at one k-point, with the channel's inner planes held, and lined up the two sides by the potentials at their atoms. The insulator's edges are medians over 6 cells of the glass alone, which PET-MAD quenched and r²SCAN relaxed. They are from PBE0 with 1/ε∞ of exact exchange, in one snapshot of PET-MAD's zero-point and 300 K vibrations. The channel's edges are HSE06's at r²SCAN's lattice, with the valence edge raised as spin–orbit coupling raises r²SCAN's. The code is our DFT code, but for the channel's lattice and spin–orbit shift and the glass's ε∞, which are VASP's.", "check_against_measurements": {"summary": "This method failed its check, against internal photoemission from one group on 12 channels and photoemission from seven groups on silicon. Between channels, a change in the insulator's conduction edge over the channel's valence edge was 0.68 eV off (root mean square), where 0.5 was allowed and predicting no change gives 0.70. A change of insulator was 0.69 eV off for electrons, against 0.64, and 0.87 for holes, against 0.92. Without silica, both were about twice as far off as predicting no change. Against internal photoemission, the conduction edges of insulators other than silica lay 0.5 eV too low on silicon, on average, and 0.5 eV too high on germanium. Barriers for holes were 0.7 eV too high on average, and Al₂O₃'s and HfO₂'s on silicon 0.9 to 2.3 eV too high. Nine of the alloy channels weren't compared, SiGe among them. The channel's gap, which the barrier for electrons subtracts, is unchecked, as are the density, the permittivity and the bonds.", "properties": {}}, "caveats": ["The potential feels no long-range field, and it sets where the ions near the interface end up, and so the interface's dipole. Melting eight pairs again in r²SCAN moved their mean barriers by up to 0.7 eV, and the standard errors leave that out.", "A stack has a gap if r²SCAN gives it over 0.3 eV at its one k-point. The others are averaged in, and the mean is unsound if they are the majority.", "By our own rule, a cell is partly crystallised if its cations' strongest Bragg peak is over half a perfect crystal's. Glassy ones have 0.15 to 0.4 of it, and some lie between.", "The hybrid's gaps of these glasses can miss those of real films by about 2 eV either way. Silica's is 9.9 eV against a measured 8.9 (Afanas'ev and Stesmans, 2000)."], "this_stack": {"electron_barrier_ev": 2.65, "hole_barrier_ev": 2.579, "r2scan_gap_at_one_k_point_ev": 0.043}, "mean_of_all_stacks": {"electron_barrier_ev": 2.536, "hole_barrier_ev": 2.693, "percent_with_a_gap": 80.0}, "partly_crystallised": false, "strongest_bragg_peak_of_the_cations": 0.138, "mean_atom_of_the_channel_faces": {"bonds_to_insulator_anions": 2.0, "bonds_to_insulator_cations": 0.062, "bonds_along_the_face": 0.125, "share_with_under_four_bonds": 0.0}, "largest_force_left_ev_angstrom": 0.087, "quench_ps": 14.4, "structure_from_learned_potential": {"lattice_angstrom": [[12.272, 0.0, 0.0], [0.0, 12.272, 0.0], [0.0, 0.0, 33.142]], "sites_fractional": [["Ga", 0.9764, 0.9717, 0.4694], ["Ga", 0.2841, 0.2923, 0.458], ["Ga", 0.056, 0.54, 0.4653], ["Ga", 0.2419, 0.7356, 0.4596], ["Ga", 0.5476, 0.0488, 0.4752], ["Ga", 0.7492, 0.2355, 0.4715], ["Ga", 0.4954, 0.4705, 0.4554], ["Ga", 0.7853, 0.7763, 0.4611], ["Sb", 0.1308, 0.386, 0.4147], ["Sb", 0.3905, 0.129, 0.4214], ["Sb", 0.126, 0.88, 0.4191], ["Sb", 0.3815, 0.622, 0.4144], ["Sb", 0.643, 0.3645, 0.4165], ["Sb", 0.8769, 0.1202, 0.4206], ["Sb", 0.6316, 0.8914, 0.4221], ["Sb", 0.8897, 0.6252, 0.4189], ["Ga", 0.9995, 0.2495, 0.3716], ["Ga", 0.2554, 0.0044, 0.3729], ["Ga", 0.0053, 0.7548, 0.3708], ["Ga", 0.2537, 0.5039, 0.3677], ["Ga", 0.5051, 0.2512, 0.3706], ["Ga", 0.7526, 0.0054, 0.3705], ["Ga", 0.5054, 0.7564, 0.3715], ["Ga", 0.7568, 0.5036, 0.3713], ["Sb", 0.125, 0.125, 0.324], ["Sb", 0.375, 0.375, 0.324], ["Sb", 0.125, 0.625, 0.324], ["Sb", 0.375, 0.875, 0.324], ["Sb", 0.625, 0.125, 0.324], ["Sb", 0.875, 0.375, 0.324], ["Sb", 0.625, 0.625, 0.324], ["Sb", 0.875, 0.875, 0.324], ["Ga", 0.0, 0.0, 0.2777], ["Ga", 0.25, 0.25, 0.2777], ["Ga", 0.0, 0.5, 0.2777], ["Ga", 0.25, 0.75, 0.2777], ["Ga", 0.5, 0.0, 0.2777], ["Ga", 0.75, 0.25, 0.2777], ["Ga", 0.5, 0.5, 0.2777], ["Ga", 0.75, 0.75, 0.2777], ["Sb", 0.125, 0.375, 0.2314], ["Sb", 0.375, 0.125, 0.2314], ["Sb", 0.125, 0.875, 0.2314], ["Sb", 0.375, 0.625, 0.2314], ["Sb", 0.625, 0.375, 0.2314], ["Sb", 0.875, 0.125, 0.2314], ["Sb", 0.625, 0.875, 0.2314], ["Sb", 0.875, 0.625, 0.2314], ["Ga", 0.0, 0.25, 0.1851], ["Ga", 0.25, 0.0, 0.1851], ["Ga", 0.0, 0.75, 0.1851], ["Ga", 0.25, 0.5, 0.1851], ["Ga", 0.5, 0.25, 0.1851], ["Ga", 0.75, 0.0, 0.1851], ["Ga", 0.5, 0.75, 0.1851], ["Ga", 0.75, 0.5, 0.1851], ["Sb", 0.125, 0.125, 0.1389], ["Sb", 0.375, 0.375, 0.1389], ["Sb", 0.125, 0.625, 0.1389], ["Sb", 0.375, 0.875, 0.1389], ["Sb", 0.625, 0.125, 0.1389], ["Sb", 0.875, 0.375, 0.1389], ["Sb", 0.625, 0.625, 0.1389], ["Sb", 0.875, 0.875, 0.1389], ["Ga", 0.9966, 0.0029, 0.0923], ["Ga", 0.2425, 0.256, 0.0905], ["Ga", 0.0048, 0.4939, 0.0903], ["Ga", 0.2416, 0.752, 0.092], ["Ga", 0.4967, 0.0038, 0.0935], ["Ga", 0.7463, 0.2555, 0.0938], ["Ga", 0.5058, 0.4972, 0.0924], ["Ga", 0.7537, 0.7463, 0.0915], ["Sb", 0.1331, 0.3844, 0.0404], ["Sb", 0.3802, 0.1333, 0.0463], ["Sb", 0.1191, 0.8803, 0.0451], ["Sb", 0.3712, 0.6213, 0.0484], ["Sb", 0.6183, 0.3656, 0.046], ["Sb", 0.8709, 0.1321, 0.0486], ["Sb", 0.6203, 0.8756, 0.0489], ["Sb", 0.882, 0.6272, 0.0435], ["Ga", 0.9866, 0.2695, 0.998], ["Ga", 0.2743, 0.9847, 0.0038], ["Ga", 0.984, 0.7772, 0.9943], ["Ga", 0.3241, 0.4956, 0.9862], ["Ga", 0.5497, 0.1752, 0.9949], ["Ga", 0.7047, 0.04, 0.0083], ["Ga", 0.461, 0.7793, 0.006], ["Ga", 0.7699, 0.4692, 0.0035], ["O", 0.5755, 0.659, 0.7956], ["O", 0.6733, 0.6084, 0.5801], ["Be", 0.9503, 0.6233, 0.5872], ["O", 0.5651, 0.3795, 0.6614], ["Be", 0.8657, 0.6834, 0.6698], ["O", 0.6462, 0.8475, 0.7848], ["O", 0.1435, 0.9057, 0.8395], ["Be", 0.1076, 0.2466, 0.6011], ["La", 0.2307, 0.2846, 0.7687], ["La", 0.4097, 0.4579, 0.6927], ["O", 0.0504, 0.8274, 0.5466], ["O", 0.5856, 0.3509, 0.5825], ["O", 0.3698, 0.2192, 0.6656], ["La", 0.288, 0.0854, 0.5329], ["La", 0.0202, 0.9896, 0.579], ["O", 0.0241, 0.4703, 0.5131], ["La", 0.0634, 0.0452, 0.7127], ["La", 0.1801, 0.4757, 0.6231], ["O", 0.5229, 0.3471, 0.8239], ["Be", 0.1887, 0.4519, 0.937], ["O", 0.9046, 0.2669, 0.807], ["La", 0.9667, 0.1392, 0.8765], ["La", 0.4841, 0.743, 0.6166], ["O", 0.7455, 0.4794, 0.8642], ["O", 0.8622, 0.293, 0.8915], ["O", 0.0798, 0.6012, 0.5813], ["Be", 0.2247, 0.1763, 0.8471], ["La", 0.721, 0.7201, 0.9517], ["O", 0.2063, 0.1601, 0.7132], ["La", 0.4403, 0.5337, 0.8073], ["La", 0.9343, 0.7454, 0.7578], ["O", 0.5963, 0.2846, 0.9574], ["O", 0.8407, 0.6772, 0.9036], ["La", 0.2932, 0.0073, 0.6359], ["Be", 0.5404, 0.2123, 0.9186], ["La", 0.7241, 0.6635, 0.8457], ["O", 0.3856, 0.3786, 0.6147], ["La", 0.1713, 0.5609, 0.8395], ["O", 0.5196, 0.4466, 0.7489], ["O", 0.3896, 0.3828, 0.4802], ["La", 0.8563, 0.2588, 0.7348], ["O", 0.1602, 0.1211, 0.8082], ["O", 0.3205, 0.2564, 0.8336], ["O", 0.2823, 0.0605, 0.8633], ["La", 0.9063, 0.4911, 0.9037], ["O", 0.8305, 0.2994, 0.6094], ["O", 0.6569, 0.8142, 0.892], ["O", 0.6489, 0.8294, 0.6504], ["Be", 0.1189, 0.3408, 0.8723], ["O", 0.2667, 0.4802, 0.7769], ["O", 0.6249, 0.7216, 0.721], ["O", 0.451, 0.2842, 0.897], ["O", 0.4125, 0.6523, 0.5606], ["La", 0.7189, 0.475, 0.6279], ["O", 0.2076, 0.2354, 0.5004], ["O", 0.6464, 0.1861, 0.892], ["O", 0.8976, 0.8482, 0.4905], ["La", 0.0278, 0.2626, 0.518], ["La", 0.6914, 0.5271, 0.7327], ["O", 0.4063, 0.9349, 0.7854], ["Be", 0.6691, 0.0884, 0.8643], ["O", 0.5818, 0.8338, 0.5559], ["La", 0.7815, 0.2174, 0.9473], ["La", 0.7595, 0.7903, 0.5864], ["O", 0.7248, 0.5234, 0.9539], ["O", 0.8246, 0.428, 0.6945], ["O", 0.8331, 0.799, 0.695], ["O", 0.0039, 0.0638, 0.5108], ["La", 0.77, 0.9899, 0.6705], ["O", 0.0404, 0.3454, 0.7537], ["O", 0.3605, 0.4654, 0.8668], ["O", 0.9976, 0.6044, 0.8576], ["O", 0.0951, 0.3714, 0.8286], ["O", 0.7561, 0.1913, 0.6755], ["La", 0.98, 0.7918, 0.8749], ["O", 0.4478, 0.5205, 0.9563], ["La", 0.514, 0.7226, 0.5053], ["Be", 0.9219, 0.3835, 0.5948], ["La", 0.5491, 0.9371, 0.9266], ["O", 0.3434, 0.163, 0.5897], ["O", 0.7445, 0.6283, 0.668], ["Be", 0.5478, 0.3304, 0.7736], ["Be", 0.0081, 0.3317, 0.7987], ["O", 0.0828, 0.8551, 0.7273], ["O", 0.4742, 0.2255, 0.7578], ["La", 0.2383, 0.805, 0.7744], ["O", 0.0976, 0.9637, 0.6498], ["Be", 0.1905, 0.0175, 0.8315], ["O", 0.4666, 0.0055, 0.6721], ["Be", 0.526, 0.0062, 0.6302], ["La", 0.4092, 0.4591, 0.5469], ["O", 0.2822, 0.7837, 0.6339], ["O", 0.8112, 0.2971, 0.5169], ["O", 0.3323, 0.7779, 0.7152], ["La", 0.733, 0.3052, 0.8358], ["Be", 0.1091, 0.5233, 0.5437], ["Be", 0.9297, 0.4905, 0.685], ["O", 0.1615, 0.2702, 0.6423], ["La", 0.234, 0.9051, 0.9052], ["La", 0.1256, 0.5174, 0.7308], ["O", 0.866, 0.8474, 0.9721], ["O", 0.9327, 0.9694, 0.9067], ["O", 0.8808, 0.5006, 0.5888], ["O", 0.9231, 0.7045, 0.6264], ["Be", 0.2493, 0.2497, 0.6817], ["O", 0.9632, 0.2172, 0.6705], ["O", 0.216, 0.5698, 0.9529], ["O", 0.531, 0.7509, 0.9583], ["Be", 0.9553, 0.7758, 0.5252], ["La", 0.4434, 0.1123, 0.8139], ["O", 0.6187, 0.0852, 0.622], ["Be", 0.5096, 0.936, 0.5576], ["O", 0.7076, 0.7047, 0.4998], ["O", 0.8928, 0.6826, 0.5466], ["O", 0.2613, 0.372, 0.9619], ["Be", 0.5127, 0.3612, 0.6198], ["O", 0.2044, 0.6167, 0.6771], ["La", 0.5017, 0.82, 0.8317], ["La", 0.5087, 0.8791, 0.7236], ["La", 0.2979, 0.2041, 0.9309], ["Be", 0.3132, 0.7014, 0.6753], ["La", 0.7689, 0.5425, 0.5253], ["Be", 0.4073, 0.34, 0.8558], ["O", 0.0383, 0.3458, 0.5867], ["La", 0.771, 0.9819, 0.7872], ["O", 0.5725, 0.0141, 0.8528], ["O", 0.6478, 0.1453, 0.498], ["O", 0.8382, 0.9609, 0.6041], ["O", 0.6437, 0.0232, 0.7269], ["La", 0.5709, 0.4458, 0.9129], ["La", 0.689, 0.1976, 0.5708], ["O", 0.1051, 0.6612, 0.7794], ["O", 0.4768, 0.0084, 0.5218], ["O", 0.2256, 0.4791, 0.5541], ["O", 0.7735, 0.6498, 0.7744], ["Be", 0.8577, 0.948, 0.9432], ["O", 0.1081, 0.4322, 0.9036], ["O", 0.4067, 0.8532, 0.8934], ["O", 0.8848, 0.0541, 0.7354], ["O", 0.5516, 0.5313, 0.5025], ["O", 0.2239, 0.9501, 0.5729], ["O", 0.2019, 0.7096, 0.8951], ["O", 0.1107, 0.1558, 0.5717], ["O", 0.0611, 0.7385, 0.9496], ["O", 0.3254, 0.7958, 0.4999], ["O", 0.031, 0.4291, 0.6688], ["La", 0.3925, 0.6561, 0.9098], ["O", 0.749, 0.0149, 0.9533], ["Be", 0.6555, 0.728, 0.767], ["O", 0.9747, 0.1864, 0.9522], ["O", 0.1478, 0.2219, 0.8827], ["O", 0.2462, 0.3725, 0.7022], ["Be", 0.3566, 0.2512, 0.6211], ["La", 0.5552, 0.1784, 0.6945], ["O", 0.3409, 0.7014, 0.8221], ["Be", 0.8494, 0.2377, 0.65], ["O", 0.7786, 0.0978, 0.8424], ["O", 0.2276, 0.0411, 0.9554], ["O", 0.3646, 0.8774, 0.9828], ["Be", 0.0499, 0.3049, 0.6644], ["La", 0.0893, 0.7721, 0.6616], ["O", 0.685, 0.3175, 0.7648], ["O", 0.1468, 0.6446, 0.4883], ["O", 0.419, 0.6259, 0.664], ["La", 0.2226, 0.757, 0.5575], ["Be", 0.7044, 0.7474, 0.6841], ["O", 0.8798, 0.835, 0.8169], ["O", 0.9529, 0.6108, 0.6997], ["O", 0.4548, 0.9436, 0.5994], ["O", 0.8738, 0.3717, 0.9825], ["O", 0.5477, 0.6101, 0.8768], ["Be", 0.1534, 0.6684, 0.935], ["O", 0.4788, 0.117, 0.9455]]}, "structure_after_r2scan": {"lattice_angstrom": [[12.272, 0.0, 0.0], [0.0, 12.272, 0.0], [0.0, 0.0, 33.142]], "sites_fractional": [["Ga", 0.9642, 0.9608, 0.4686], ["Ga", 0.2766, 0.2798, 0.4564], ["Ga", 0.0509, 0.5344, 0.4644], ["Ga", 0.2389, 0.7322, 0.4567], ["Ga", 0.5403, 0.0393, 0.474], ["Ga", 0.7436, 0.2281, 0.4694], ["Ga", 0.4859, 0.4618, 0.4541], ["Ga", 0.7769, 0.764, 0.4584], ["Sb", 0.1292, 0.3821, 0.4134], ["Sb", 0.3892, 0.1237, 0.4198], ["Sb", 0.1221, 0.879, 0.4186], ["Sb", 0.3799, 0.6184, 0.4123], ["Sb", 0.6394, 0.3621, 0.4155], ["Sb", 0.8741, 0.1151, 0.4189], ["Sb", 0.6302, 0.8876, 0.4207], ["Sb", 0.89, 0.6216, 0.4165], ["Ga", 0.9981, 0.2476, 0.3717], ["Ga", 0.2532, 0.0031, 0.3728], ["Ga", 0.0044, 0.7539, 0.3702], ["Ga", 0.251, 0.5015, 0.3671], ["Ga", 0.5028, 0.2485, 0.3702], ["Ga", 0.7497, 0.0033, 0.3697], ["Ga", 0.5053, 0.7563, 0.3717], ["Ga", 0.7552, 0.502, 0.3711], ["Sb", 0.125, 0.125, 0.324], ["Sb", 0.375, 0.375, 0.324], ["Sb", 0.125, 0.625, 0.324], ["Sb", 0.375, 0.875, 0.324], ["Sb", 0.625, 0.125, 0.324], ["Sb", 0.875, 0.375, 0.324], ["Sb", 0.625, 0.625, 0.324], ["Sb", 0.875, 0.875, 0.324], ["Ga", 0.0, 0.0, 0.2777], ["Ga", 0.25, 0.25, 0.2777], ["Ga", 0.0, 0.5, 0.2777], ["Ga", 0.25, 0.75, 0.2777], ["Ga", 0.5, 0.0, 0.2777], ["Ga", 0.75, 0.25, 0.2777], ["Ga", 0.5, 0.5, 0.2777], ["Ga", 0.75, 0.75, 0.2777], ["Sb", 0.125, 0.375, 0.2314], ["Sb", 0.375, 0.125, 0.2314], ["Sb", 0.125, 0.875, 0.2314], ["Sb", 0.375, 0.625, 0.2314], ["Sb", 0.625, 0.375, 0.2314], ["Sb", 0.875, 0.125, 0.2314], ["Sb", 0.625, 0.875, 0.2314], ["Sb", 0.875, 0.625, 0.2314], ["Ga", 0.0, 0.25, 0.1851], ["Ga", 0.25, 0.0, 0.1851], ["Ga", 0.0, 0.75, 0.1851], ["Ga", 0.25, 0.5, 0.1851], ["Ga", 0.5, 0.25, 0.1851], ["Ga", 0.75, 0.0, 0.1851], ["Ga", 0.5, 0.75, 0.1851], ["Ga", 0.75, 0.5, 0.1851], ["Sb", 0.125, 0.125, 0.1389], ["Sb", 0.375, 0.375, 0.1389], ["Sb", 0.125, 0.625, 0.1389], ["Sb", 0.375, 0.875, 0.1389], ["Sb", 0.625, 0.125, 0.1389], ["Sb", 0.875, 0.375, 0.1389], ["Sb", 0.625, 0.625, 0.1389], ["Sb", 0.875, 0.875, 0.1389], ["Ga", 0.9971, 0.0038, 0.0927], ["Ga", 0.2453, 0.2537, 0.0912], ["Ga", 0.9989, 0.503, 0.0912], ["Ga", 0.2399, 0.753, 0.092], ["Ga", 0.4945, 0.0047, 0.0935], ["Ga", 0.7419, 0.2598, 0.0941], ["Ga", 0.5038, 0.4986, 0.0927], ["Ga", 0.754, 0.7453, 0.0912], ["Sb", 0.1203, 0.3776, 0.0442], ["Sb", 0.3779, 0.1325, 0.0454], ["Sb", 0.1171, 0.8802, 0.0448], ["Sb", 0.3657, 0.6182, 0.049], ["Sb", 0.6112, 0.3645, 0.0454], ["Sb", 0.8626, 0.1276, 0.0503], ["Sb", 0.6162, 0.8713, 0.0497], ["Sb", 0.8783, 0.6261, 0.0412], ["Ga", 0.972, 0.2721, 0.001], ["Ga", 0.2733, 0.981, 0.0036], ["Ga", 0.9838, 0.78, 0.9926], ["Ga", 0.3098, 0.4909, 0.9877], ["Ga", 0.5472, 0.1708, 0.9935], ["Ga", 0.6981, 0.0338, 0.0082], ["Ga", 0.4583, 0.7744, 0.0065], ["Ga", 0.762, 0.4662, 0.0024], ["O", 0.5579, 0.6443, 0.7937], ["O", 0.6488, 0.5948, 0.579], ["Be", 0.9305, 0.6039, 0.5847], ["O", 0.5495, 0.3636, 0.6583], ["Be", 0.8438, 0.6651, 0.6692], ["O", 0.6242, 0.8341, 0.7823], ["O", 0.1202, 0.898, 0.8399], ["Be", 0.0939, 0.2365, 0.5999], ["La", 0.2037, 0.2767, 0.7706], ["La", 0.3924, 0.4347, 0.691], ["O", 0.0305, 0.8119, 0.5476], ["O", 0.5714, 0.3364, 0.5795], ["O", 0.3532, 0.2208, 0.6694], ["La", 0.2823, 0.0745, 0.5352], ["La", 0.0067, 0.9796, 0.5769], ["O", 0.0193, 0.4589, 0.5104], ["La", 0.0423, 0.0337, 0.7079], ["La", 0.1668, 0.464, 0.6238], ["O", 0.5064, 0.3355, 0.8226], ["Be", 0.1728, 0.4482, 0.9384], ["O", 0.8863, 0.2537, 0.8046], ["La", 0.9555, 0.1307, 0.8611], ["La", 0.473, 0.7204, 0.6152], ["O", 0.7286, 0.4691, 0.8649], ["O", 0.8603, 0.2825, 0.8878], ["O", 0.0605, 0.5847, 0.5805], ["Be", 0.2079, 0.168, 0.8495], ["La", 0.7141, 0.7186, 0.9519], ["O", 0.1819, 0.1527, 0.7146], ["La", 0.422, 0.5209, 0.8069], ["La", 0.9168, 0.7353, 0.7565], ["O", 0.5954, 0.276, 0.9548], ["O", 0.8271, 0.671, 0.9028], ["La", 0.2767, 0.9695, 0.635], ["Be", 0.5321, 0.2028, 0.9174], ["La", 0.7046, 0.6544, 0.8456], ["O", 0.3707, 0.3581, 0.6113], ["La", 0.1542, 0.5551, 0.8389], ["O", 0.5004, 0.4328, 0.7474], ["O", 0.3791, 0.3744, 0.4778], ["La", 0.8363, 0.2465, 0.7336], ["O", 0.1256, 0.1155, 0.8136], ["O", 0.3034, 0.2448, 0.833], ["O", 0.2642, 0.0493, 0.8616], ["La", 0.8918, 0.4843, 0.9027], ["O", 0.818, 0.2819, 0.6071], ["O", 0.6418, 0.8045, 0.8906], ["O", 0.6291, 0.8169, 0.6495], ["Be", 0.1002, 0.3336, 0.8749], ["O", 0.244, 0.4666, 0.7773], ["O", 0.6055, 0.708, 0.7192], ["O", 0.4398, 0.2751, 0.8968], ["O", 0.3975, 0.6408, 0.5577], ["La", 0.7033, 0.4578, 0.6266], ["O", 0.2012, 0.2191, 0.498], ["O", 0.6339, 0.1735, 0.8895], ["O", 0.8869, 0.836, 0.4884], ["La", 0.0193, 0.2518, 0.5165], ["La", 0.6721, 0.5141, 0.7321], ["O", 0.3848, 0.9245, 0.7821], ["Be", 0.6536, 0.0774, 0.8612], ["O", 0.578, 0.8226, 0.5532], ["La", 0.7832, 0.203, 0.9431], ["La", 0.7479, 0.7748, 0.5886], ["O", 0.7127, 0.522, 0.9537], ["O", 0.8047, 0.4132, 0.6926], ["O", 0.8149, 0.7841, 0.6915], ["O", 0.983, 0.0556, 0.5094], ["La", 0.7523, 0.9775, 0.6692], ["O", 0.0165, 0.3458, 0.7541], ["O", 0.3425, 0.4529, 0.8659], ["O", 0.98, 0.5997, 0.8558], ["O", 0.0687, 0.359, 0.8309], ["O", 0.7377, 0.1778, 0.6728], ["La", 0.9607, 0.7896, 0.8731], ["O", 0.4335, 0.5104, 0.9574], ["La", 0.5038, 0.7123, 0.5047], ["Be", 0.9059, 0.3677, 0.5919], ["La", 0.533, 0.9291, 0.9251], ["O", 0.3311, 0.1373, 0.5953], ["O", 0.7214, 0.614, 0.6658], ["Be", 0.5324, 0.319, 0.7731], ["Be", 0.9851, 0.3281, 0.7987], ["O", 0.062, 0.8437, 0.7233], ["O", 0.4648, 0.2115, 0.7571], ["La", 0.2207, 0.7973, 0.7691], ["O", 0.0786, 0.9487, 0.646], ["Be", 0.1691, 0.0088, 0.8326], ["O", 0.4504, 0.9947, 0.669], ["Be", 0.5078, 0.9921, 0.627], ["La", 0.3956, 0.4486, 0.5459], ["O", 0.2608, 0.7655, 0.6278], ["O", 0.8051, 0.2917, 0.5138], ["O", 0.3154, 0.7745, 0.7074], ["La", 0.7151, 0.2966, 0.8352], ["Be", 0.0931, 0.504, 0.5453], ["Be", 0.9108, 0.4754, 0.6846], ["O", 0.1448, 0.2586, 0.6416], ["La", 0.2159, 0.8952, 0.9055], ["La", 0.1058, 0.5105, 0.7301], ["O", 0.8659, 0.8442, 0.9685], ["O", 0.9156, 0.9744, 0.9023], ["O", 0.8613, 0.4833, 0.5851], ["O", 0.9007, 0.6809, 0.6249], ["Be", 0.2291, 0.2407, 0.6831], ["O", 0.9468, 0.2053, 0.6696], ["O", 0.2016, 0.566, 0.9545], ["O", 0.5233, 0.7426, 0.9581], ["Be", 0.9375, 0.7619, 0.5247], ["La", 0.4256, 0.1018, 0.8128], ["O", 0.6019, 0.0685, 0.617], ["Be", 0.5031, 0.9223, 0.5564], ["O", 0.6933, 0.683, 0.4917], ["O", 0.8729, 0.6675, 0.5443], ["O", 0.244, 0.3678, 0.9639], ["Be", 0.4976, 0.3442, 0.6167], ["O", 0.1778, 0.6103, 0.6749], ["La", 0.4789, 0.8084, 0.8291], ["La", 0.492, 0.8666, 0.7212], ["La", 0.2867, 0.1999, 0.9327], ["Be", 0.2893, 0.6884, 0.6702], ["La", 0.7459, 0.5249, 0.524], ["Be", 0.3925, 0.3294, 0.8557], ["O", 0.0248, 0.3356, 0.5844], ["La", 0.7474, 0.9691, 0.7848], ["O", 0.5571, 0.0034, 0.8492], ["O", 0.6417, 0.1369, 0.4943], ["O", 0.8274, 0.9453, 0.6037], ["O", 0.6259, 0.0104, 0.7246], ["La", 0.5596, 0.437, 0.9143], ["La", 0.6746, 0.1811, 0.5693], ["O", 0.088, 0.656, 0.7774], ["O", 0.4732, 0.0008, 0.5214], ["O", 0.2128, 0.4693, 0.5541], ["O", 0.7552, 0.6402, 0.7731], ["Be", 0.8506, 0.9469, 0.941], ["O", 0.093, 0.4301, 0.9045], ["O", 0.39, 0.8432, 0.8926], ["O", 0.8659, 0.0407, 0.733], ["O", 0.5395, 0.5188, 0.5015], ["O", 0.208, 0.9348, 0.5693], ["O", 0.194, 0.6951, 0.8929], ["O", 0.1005, 0.1468, 0.5696], ["O", 0.0665, 0.7517, 0.9477], ["O", 0.3187, 0.7909, 0.4979], ["O", 0.0119, 0.4173, 0.6672], ["La", 0.3817, 0.6479, 0.911], ["O", 0.739, 0.0057, 0.9534], ["Be", 0.6366, 0.7141, 0.7657], ["O", 0.965, 0.1763, 0.9603], ["O", 0.137, 0.2172, 0.8855], ["O", 0.2215, 0.3648, 0.7018], ["Be", 0.3391, 0.2341, 0.6236], ["La", 0.5369, 0.1654, 0.6935], ["O", 0.3217, 0.6924, 0.8158], ["Be", 0.8335, 0.2239, 0.6486], ["O", 0.7601, 0.0907, 0.8374], ["O", 0.2241, 0.0324, 0.9548], ["O", 0.3673, 0.8768, 0.9833], ["Be", 0.0336, 0.2935, 0.6639], ["La", 0.0598, 0.757, 0.6577], ["O", 0.6703, 0.3115, 0.7643], ["O", 0.1414, 0.6419, 0.4837], ["O", 0.3892, 0.6025, 0.6585], ["La", 0.2079, 0.741, 0.5544], ["Be", 0.6847, 0.7339, 0.6826], ["O", 0.8619, 0.8282, 0.8147], ["O", 0.9293, 0.5963, 0.6991], ["O", 0.4412, 0.9206, 0.5969], ["O", 0.8648, 0.3705, 0.9803], ["O", 0.5281, 0.6, 0.8745], ["Be", 0.1452, 0.6646, 0.934], ["O", 0.4719, 0.1108, 0.9453]]}, "definitions": "The barrier for holes is the channel's valence edge less the insulator's, and that for electrons is the insulator's conduction edge less the channel's. By our own rule, the glass's valence edge passes over one filled level for every 20 anions, which in oxides usually puts it 0.2 to 0.7 eV under the highest, and with nitrogen can put it further. Its conduction edge passes over up to as many empty levels that are spread over fewer than ten atoms.", "run_times": ["r²SCAN and HSE06 on the channel's crystal in our DFT code (8 atoms): 64 s on 16 vCPUs (AMD EPYC).", "melt, quench and vibrations of the glass with PET-MAD, 6 runs (108 atoms): 2,262 to 2,686 s each on 4 vCPUs (AMD EPYC).", "r²SCAN relaxation of the glass in our DFT code, 6 runs (108 atoms): 210 to 685 s each on 16 vCPUs (AMD EPYC, Intel Xeon).", "levels of the glass in our DFT code, once with HSE06 and twice with dielectric-dependent PBE0, 6 runs (108 atoms): 259 to 440 s each on 16 vCPUs (AMD EPYC, Intel Xeon).", "melt and quench of the insulator on the channel with PET-MAD, 10 runs (261 atoms): 634 to 1,539 s each on 16 vCPUs (AMD EPYC, Intel Xeon).", "r²SCAN relaxation of the stack in our DFT code, 10 runs (261 atoms): 400 to 1,445 s each on 16 vCPUs (AMD EPYC, Intel Xeon)."]}